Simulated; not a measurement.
{"formula": "Li2Ca", "space_group": "Fd-3m", "property": "orbital make-up of the electronic states", "method": {"name": "r²SCAN, with Löwdin's projections of the states", "program": "our DFT code", "known_error": "In our tests on 61 crystals, our DFT code and VASP agreed within 0.05 eV on a centre and 1 point on a share nine times in ten, but another choice of orbitals often changes a share by 10 to 60% of itself, and typically moves a centre by 0.1 eV, or by 0.3 for an early metal's d and 0.7 for a metal's p."}, "notes": ["Our DFT code projects the states on free atoms' orbitals, made orthogonal by Löwdin's method, and our own script averages over energy, so counts and shares are approximate.", "Densities of states are of both spins, and are converged to about 5%, except beside narrow peaks and in dips. Those at the Fermi level are averaged over about 0.1 eV, so beside a steep edge they take in its tail.", "The empty d shell of Ca is projected on for the shares, and not for the counts.", "The d shell of Ca is wide enough to take in part of the neighbours' states, so its weight at the Fermi level can be too high."], "caution": "Some of these results are doubtful; see the notes after them.", "structure": {"origin_choice": 2, "cell": {"a": 8.808}, "sites": [["Li", "16c", 0, 0, 0], ["Ca", "8b", 0.375, 0.375, 0.375]], "relaxed_in": "r²SCAN", "starting_structure": "a measured one from the Crystallography Open Database"}, "values": {"states_at_the_fermi_level_per_eV_per_atom": 0.72, "mean_states_per_eV_per_atom_in_ranges_from_the_fermi_level": {"−1.5 to 0 eV": 0.5, "−0.3 to 0 eV": 0.64, "0 to 0.3 eV": 0.74, "0 to 1.5 eV": 0.9}, "shares_at_the_fermi_level_percent": {"Ca 3d": 37, "the rest": 63}, "states_at_the_fermi_level_per_eV_per_atom_of_its_element": {"Ca 3d": 0.8}}, "ground_state": {"method": "r²SCAN", "program": "our DFT code", "energy_above_hull_meV_per_atom": 0, "magnetic_order": "none"}, "notes_on_the_results": {"notes": ["This analysis names no shell of its elements.", "Within 1.5 eV of the Fermi level the density of states, per eV and atom and averaged over about 0.1 eV, is highest (1.48) at +1.45 eV. Within 1.5 eV of the Fermi level it is lowest (0.39) at the lower end of that range.", "The rest of the states lies in shells that aren't named, such as most elements' outer s, or in no orbital, as between the atoms. At the Fermi level it is so large that the named shells are a poor description. Most metals' empty p shells aren't projected on, so their neighbours' counts and shares take in part of that weight."]}, "run_times": {"this_property": ["Our DFT code, r²SCAN single point with density of states (6 atoms, 7×7×7 k-mesh, 13×13×13 k-mesh for the density of states): 9 s on 4 vCPUs (AMD EPYC)."]}}